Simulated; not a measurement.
{"formula": "ScNiPdIn", "space_group": "F-43m", "property": "relaxed structure and formation energy", "method": {"name": "r²SCAN", "program": "dft", "known_error": "On alloys and other crystals with few anions or none in our tests, it missed measured formation enthalpies by 0.05 eV per atom and volumes by 1.5% on average. Its competing phases and elements may have used any of our builds. Put on one zero, their energies agreed within 0.13 meV per atom in nine of ten, but about one magnetic run in fifty ended in another state."}, "notes": ["A learned potential took the relaxation's first steps, and DFT finished it. No distortion of lower symmetry was looked for, except any that an order of spins or orbitals brings, so the crystal may be unstable against one.", "The hull is built from a list of measured and predicted phases of these elements, in the same method. Most of those were relaxed by a learned potential and then loosely by DFT, which in a few left the potential's cell as it was.", "In our tests the cohesive energies of 22 transition metals missed by 0.4 eV per atom on average, and a compound carries its elements' errors in proportion.", "The states at the Fermi level are averaged over about 0.1 eV.", "Our list of phases has no other structure of this formula, so none was compared."], "structure": {"cell": {"a": 6.392}, "sites": [["Sc", "4a", 0, 0, 0], ["Ni", "4c", 0.25, 0.25, 0.25], ["Pd", "4d", 0.75, 0.75, 0.75], ["In", "4b", 0.5, 0.5, 0.5]], "relaxed_in": "r²SCAN", "before_relaxation": {"source": "a calculated one from the Open Quantum Materials Database", "space_group": "F-43m", "cell": {"a": 6.445}, "sites": [["Sc", "4a", 0, 0, 0], ["Ni", "4c", 0.25, 0.25, 0.25], ["Pd", "4d", 0.75, 0.75, 0.75], ["In", "4b", 0.5, 0.5, 0.5]]}}, "values": {"formation_energy_eV_per_atom": -0.643, "energy_above_hull_meV_per_atom": 33, "cohesive_energy_eV_per_atom": 4.44, "band_gap_eV": 0.0, "states_at_fermi_level_per_eV_per_atom": 0.53, "unenhanced_sommerfeld_coefficient_mJ_per_K2_per_mol_of_atoms": 1.26, "density_g_per_cm3": 8.26, "volume_Å3_per_atom": 16.33, "magnetic_order": "none", "dimensions_of_bonding": 3, "is_polar": false, "nearest_neighbours_Å": {"Ni–In": 2.77, "Sc–Ni": 2.77, "Sc–Pd": 2.77}, "neighbours": {"Sc": "4 Ni at 2.77 Å, 4 Pd at 2.77 Å and 6 In at 3.20 Å", "Ni": "4 Sc at 2.77 Å, 4 In at 2.77 Å and 6 Pd at 3.20 Å", "Pd": "4 Sc at 2.77 Å, 4 In at 2.77 Å and 6 Ni at 3.20 Å", "In": "4 Ni at 2.77 Å, 4 Pd at 2.77 Å and 6 Sc at 3.20 Å"}, "lowest_mixture_of_other_formulas": [{"formula": "ScNi4In", "space_group": "F-43m", "share_of_atoms": 0.375, "formation_energy_eV_per_atom": -0.4, "structure_is_from": "the Materials Project"}, {"formula": "ScPdIn", "space_group": "P-62m", "share_of_atoms": 0.375, "formation_energy_eV_per_atom": -0.814, "structure_is_by_analogy": true}, {"formula": "ScPd2In", "space_group": "Fm-3m", "share_of_atoms": 0.25, "formation_energy_eV_per_atom": -0.882, "structure_is_from": "the Materials Project"}], "energy_above_that_mixture_meV_per_atom": 33}, "notes_on_the_results": {"notes": ["The formation energy is relative to hcp Sc (ferromagnetic in r²SCAN, unlike the real metal; the moments lower that metal by about 40 meV per Sc atom), ferromagnetic fcc Ni, fcc Pd (ferromagnetic in r²SCAN, unlike the real metal; the moments lower that metal by about 10 meV per Pd atom) and tetragonal In.", "No lower state came from starting with parallel or opposed spins."]}, "run_times": {"relaxation_and_ground_state": ["The learned potential PET-OMat, first guess at the structure, which DFT may not use (4 atoms): 6 s on 4 vCPUs (AMD EPYC).", "r²SCAN single point, 7 runs: from 4 s (4 atoms, 8×8×8 k-mesh, light settings) to 16 s (8 atoms, 256 k-points, spin-polarised, light settings) on 4 vCPUs (AMD EPYC), summing to 63 s.", "r²SCAN relaxation, 2 runs (4 atoms, 4 steps): 10 s (8×8×8 k-mesh) and 16 s (15×15×15 k-mesh) on 4 vCPUs (AMD EPYC).", "r²SCAN single point with band energies (4 atoms, 9×9×9 k-mesh, bands at 132 k-points): 12 s on 4 vCPUs (AMD EPYC).", "Together these used 7.1 vCPU-minutes."]}}